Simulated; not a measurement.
{"material": "P4/nmm BiOCl(001) on I4/mmm WSi₂(001)", "what": "A dielectric film's permittivity, and the inverse capacitance of its ideal interface, calculated in r²SCAN+rVV10", "check_against_measurements": "The interface capacitance from this method failed its check against measurements, so it is only an ideal, abrupt interface's and shouldn't be taken for a real device's. On six measured capacitors it did worse than guessing, being about 60 m²/F too low for two of amorphous Al₂O₃, for which sapphire stood in, and from 7 too low to 9 too high for the others. The permittivities were far better than guessing, but also missed the bars that were set beforehand: the static one through a few crystals with soft modes, and the electronic one narrowly.", "cell": {"method": "Both lattices are from r²SCAN+rVV10 in VASP, and the electrode is strained to fit the film. This is the pair's smallest fit, whose faces needn't be those that would grow. The learned potential PET-MAD, with D3's dispersion, relaxed 32 placings and chose the endings and how the two lie. r²SCAN+rVV10 in our DFT code then relaxed the stack to 0.01 eV/Å, within any symmetry that it nearly had, and with the electrode's last 3 Å held where that potential left it. The DFT runs have no spin. It wasn't searched for unstable modes, and nothing tests whether the two would react.", "film": {"bulk_lattice_lengths_A": [3.893, 3.893, 7.352], "atoms": 150, "thickness_between_outer_atoms_A": 34.7, "plane_at_the_interface_before_relaxing": "5 Cl"}, "electrode": {"bulk_lattice_lengths_A": [3.204, 3.204, 7.795], "atoms": 72, "thickness_between_outer_atoms_A": 10.7, "plane_at_the_interface_before_relaxing": "8 Si", "strain_in_the_plane": "−3.9% and −3.9%"}, "shortest_distance_across": "2.93 Å, from the electrode's Si to the film's Cl"}, "with_frozen_ions": {"method": "r²SCAN+rVV10, with electrons and then holes drawn in by a charged sheet over the film. The ions are frozen.", "program": "our DFT code", "no_value": "The gate changed the filling of the film's own levels by more than our limit, which is 2% of the added carriers, with both electrons and holes. That says nothing of a real stack's leakage, since this functional's gaps are too narrow and the levels may belong to the film's cut faces."}, "bulk_crystal": {"method": "The dielectric response of the film's bulk crystal in r²SCAN+rVV10, along the film's normal, at 0 K and in a fixed cell", "program": "our DFT code", "known_error": "Against measurements, the electronic value was 5% too high on average (41 crystals). The static one was a median of 5% off (43), but up to 60% too high where a mode is soft, and over three times too high in rutile.", "pressure_at_this_lattice_GPa": -0.1, "static_permittivity": 11.8, "electronic_permittivity": 4.77}, "structure": {"about": "As relaxed above. The first 150 atoms are the film's.", "cell_in_the_plane_A": [[3.893, 7.786], [-7.786, 3.893]], "symbols": "Cl Bi O O Bi Cl Cl Bi O O Bi Cl Cl Bi O O Bi Cl Cl Bi O O Bi Cl Cl Bi O O Bi Cl Cl Bi O O Bi Cl Cl Bi O O Bi Cl Cl Bi O O Bi Cl Cl Bi O O Bi Cl Cl Bi O O Bi Cl Cl Bi O O Bi Cl Cl Bi O O Bi Cl Cl Bi O O Bi Cl Cl Bi O O Bi Cl Cl Bi O O Bi Cl Cl Bi O O Bi Cl Cl Bi O O Bi Cl Cl Bi O O Bi Cl Cl Bi O O Bi Cl Cl Bi O O Bi Cl Cl Bi O O Bi Cl Cl Bi O O Bi Cl Cl Bi O O Bi Cl Cl Bi O O Bi Cl Cl Bi O O Bi Cl Si W Si Si W Si Si W Si Si W Si Si W Si Si W Si Si W Si Si W Si Si W Si Si W Si Si W Si Si W Si Si W Si Si W Si Si W Si Si W Si Si W Si Si W Si Si W Si Si W Si Si W Si Si W Si Si W Si Si W Si", "positions_A": "-1.96 3.90 54.21; -3.90 5.85 52.85; -3.90 3.90 51.60; -1.96 5.85 51.60; -1.96 3.90 50.35; -3.90 5.85 49.01; -1.96 3.90 46.82; -3.90 5.85 45.49; -3.90 3.90 44.23; -1.96 5.85 44.23; -1.96 3.90 42.98; -3.90 5.85 41.65; -1.96 3.90 39.46; -3.90 5.85 38.13; -3.90 3.90 36.88; -1.96 5.85 36.88; -1.96 3.90 35.63; -3.90 5.85 34.29; -1.96 3.90 32.10; -3.90 5.85 30.78; -3.90 3.90 29.52; -1.96 5.85 29.52; -1.96 3.90 28.27; -3.90 5.85 26.94; -1.96 3.90 24.75; -3.90 5.84 23.43; -3.90 3.90 22.17; -1.95 5.85 22.16; -1.97 3.89 20.93; -3.93 5.87 19.59; -1.96 7.79 54.21; -3.90 9.74 52.85; -3.90 7.79 51.60; -1.96 9.74 51.60; -1.96 7.79 50.35; -3.90 9.74 49.01; -1.96 7.79 46.82; -3.90 9.74 45.49; -3.90 7.79 44.23; -1.96 9.74 44.23; -1.96 7.79 42.98; -3.90 9.74 41.65; -1.96 7.79 39.46; -3.90 9.74 38.13; -3.90 7.79 36.88; -1.96 9.74 36.88; -1.96 7.79 35.63; -3.90 9.74 34.29; -1.96 7.79 32.10; -3.90 9.74 30.78; -3.90 7.79 29.52; -1.96 9.74 29.52; -1.96 7.79 28.27; -3.90 9.74 26.94; -1.96 7.79 24.75; -3.91 9.74 23.43; -3.90 7.79 22.17; -1.96 9.74 22.17; -1.97 7.80 20.93; -3.88 9.72 19.59; -5.85 3.90 54.21; -0.01 1.95 52.85; -0.01 0.01 51.60; -5.85 5.85 51.60; -5.85 3.90 50.35; -0.01 1.95 49.01; -5.85 3.90 46.82; -0.01 1.95 45.49; -0.01 0.01 44.23; -5.85 5.85 44.23; -5.85 3.90 42.98; -0.01 1.95 41.65; -5.85 3.90 39.46; -0.01 1.95 38.13; -0.01 0.01 36.88; -5.85 5.85 36.88; -5.85 3.90 35.63; -0.01 1.95 34.29; -5.85 3.90 32.10; -0.01 1.95 30.78; -0.01 0.01 29.52; -5.85 5.85 29.52; -5.85 3.90 28.27; -0.01 1.95 26.94; -5.85 3.90 24.74; -0.01 1.96 23.43; -0.01 0.01 22.17; -5.85 5.85 22.17; -5.85 3.90 20.91; -0.03 1.93 19.59; 1.93 3.90 54.21; -0.01 5.85 52.85; -0.01 3.90 51.60; 1.93 5.85 51.60; 1.93 3.90 50.35; -0.01 5.85 49.01; 1.93 3.90 46.82; -0.01 5.85 45.49; -0.01 3.90 44.23; 1.93 5.85 44.23; 1.93 3.90 42.98; -0.01 5.85 41.65; 1.93 3.90 39.46; -0.01 5.85 38.13; -0.01 3.90 36.88; 1.93 5.85 36.88; 1.93 3.90 35.63; -0.01 5.85 34.29; 1.93 3.90 32.10; -0.01 5.85 30.78; -0.01 3.90 29.52; 1.93 5.85 29.52; 1.93 3.90 28.27; -0.01 5.85 26.94; 1.93 3.90 24.75; -0.01 5.85 23.42; -0.01 3.90 22.16; 1.93 5.84 22.16; -5.84 7.78 20.93; -0.01 5.85 19.47; 1.93 7.79 54.21; -0.01 9.74 52.85; -0.01 7.79 51.60; -1.96 1.95 51.60; 1.93 7.79 50.35; -0.01 9.74 49.01; 1.93 7.79 46.82; -0.01 9.74 45.49; -0.01 7.79 44.23; -1.96 1.95 44.23; 1.93 7.79 42.98; -0.01 9.74 41.65; 1.93 7.79 39.46; -0.01 9.74 38.13; -0.01 7.79 36.88; -1.96 1.95 36.88; 1.93 7.79 35.63; -0.01 9.74 34.29; 1.93 7.79 32.10; -0.01 9.74 30.78; -0.01 7.79 29.52; -1.96 1.95 29.52; 1.93 7.79 28.27; -0.01 9.74 26.94; 1.94 7.79 24.75; -0.02 9.74 23.43; -0.01 7.79 22.16; -1.96 1.95 22.17; 1.94 7.80 20.93; -3.88 1.97 19.59; 2.91 6.82 6.00; 0.96 7.79 7.39; 2.91 6.82 8.64; 0.96 7.79 9.98; 2.90 6.82 11.32; 0.96 7.80 12.66; 2.90 6.84 13.98; 0.95 7.81 15.27; 2.91 6.88 16.62; 0.96 2.93 6.00; -0.98 3.90 7.39; 0.96 2.93 8.64; -0.98 3.90 9.98; 0.96 2.93 11.32; -0.98 3.90 12.66; 0.98 2.93 13.98; -0.97 3.88 15.27; 1.02 2.92 16.62; -3.90 7.79 6.00; 1.93 4.87 7.39; -3.90 7.79 8.64; 1.94 4.87 9.98; -3.90 7.79 11.32; 1.94 4.88 12.66; -3.90 7.79 13.98; 1.95 4.89 15.27; -3.90 7.79 16.62; -0.98 8.77 6.00; -2.93 9.74 7.39; -0.98 8.77 8.64; -2.93 9.74 9.98; -0.99 8.76 11.32; -2.94 9.74 12.66; -1.00 8.76 13.98; -2.94 9.76 15.25; -1.05 8.77 16.62; -5.85 3.90 6.00; -0.01 0.98 7.39; -5.85 3.90 8.64; -0.01 0.98 9.98; -5.85 3.90 11.31; -0.01 0.98 12.66; -5.85 3.90 13.97; 0.01 0.99 15.25; -5.85 3.90 16.70; -2.93 4.87 6.00; -4.88 5.85 7.39; -2.93 4.87 8.64; -4.88 5.85 9.98; -2.93 4.87 11.32; -4.87 5.84 12.66; -2.92 4.86 13.98; -4.87 5.83 15.25; -2.93 4.81 16.62; -0.01 5.85 6.00; -1.96 6.82 7.39; -0.01 5.85 8.64; -1.96 6.82 9.98; -0.01 5.85 11.32; -1.96 6.82 12.66; -0.01 5.85 13.97; -1.98 6.80 15.27; -0.01 5.85 16.54; -1.96 1.95 6.00; -3.90 2.93 7.39; -1.96 1.95 8.64; -3.90 2.93 9.98; -1.96 1.95 11.32; -3.91 2.92 12.66; -1.96 1.95 13.98; -3.92 2.92 15.25; -1.96 1.95 16.62"}, "run_times": ["structure search with the learned potential PET-MAD and D3 (222 atoms): 442 s on 16 vCPUs (AMD EPYC).", "r²SCAN+rVV10 relaxation of the stack in our DFT code (222 atoms): 676 s on 16 vCPUs (AMD EPYC).", "r²SCAN+rVV10 gating of the stack with frozen ions in our DFT code, 2 runs (222 atoms): 630 to 671 s each on 16 vCPUs (AMD EPYC).", "r²SCAN+rVV10 dielectric response of the bulk crystal in our DFT code (6 atoms): 39 s on 16 vCPUs (AMD EPYC)."]}